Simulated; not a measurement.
{"formula": "Mo5Cr", "space_group": "Cmmm", "property": "altermagnetism and spin splitting", "method": {"name": "r²SCAN", "program": "dft", "known_error": "Its classing of a given order agreed with a second analysis for all 137 antiferromagnets in our tests, so it is as sure as the calculated order and structure."}, "notes": ["The remaining notes are on the crystal's structure and ground state.", "r²SCAN puts the magnetic metals Cr, Fe and Co too low in energy beside many of their compounds, so one that has been made can seem unstable, most of all where that element is among its competing phases.", "r²SCAN can give a metal moments that are too large, or that the real one lacks, and can choose the wrong order."], "values": {"is_altermagnet": false, "largest_spin_moment_within_a_sphere_μB": 1.4}, "structure": {"cell": {"a": 3.119, "b": 13.205, "c": 4.402}, "sites": [["Mo", "2a", 0, 0, 0], ["Mo", "4i", 0, 0.3357, 0], ["Mo", "4j", 0, 0.1655, 0.5], ["Cr", "2c", 0.5, 0, 0.5]], "relaxed_in": "r²SCAN", "starting_structure": "a calculated one from the Alexandria database"}, "ground_state": {"method": "r²SCAN", "program": "dft", "energy_above_hull_meV_per_atom": 86, "magnetic_order": "antiferromagnetic"}, "notes_on_the_results": {"notes": ["In the calculated order, spins are parallel out to 6.24 Å, and opposed in all of the Cr–Cr pairs at 6.78 Å and in none at 7.63 Å. The real crystal's pattern can be another.", "It isn't an altermagnet, since a translation takes one spin's atoms to the other's, which makes the two spins' bands the same at every k-point. None of the orders that were searched is one."]}}